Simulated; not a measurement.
{"material": "amorphous Si₇₉Ca₂₁ oxide", "family": "silicate glasses and oxynitrides", "design": {"base": "Si", "second": "Ca", "second_percent": 21, "third": null, "third_percent": 0, "fourth": null, "fourth_percent": 0, "nitrogen": 0}, "nominal_atomic_percent": {"Ca": 7.53, "O": 64.16, "Si": 28.32}, "method": "One cell of this glass, which learned potentials quenched from the melt and DFT then relaxed. One cell's values scatter about the glass's. Springs kept the hot anions from pairing. So fast a quench leaves more disorder than a real glass has, and the composition may really crystallise or unmix. VASP then calculated the cells in r²SCAN+rVV10 at one k-point, without spin. A cell counts as relaxed if no force is over 0.15 eV/Å. A learned potential proposes how the ions follow a strain or a field, and directions in which it slides are pinned. That can leave one cell's modulus a fifth too high. The moduli are Voigt's averages, an upper bound. Neighbours are counted within 1.32 times the cation's usual distance to its three nearest anions, and their means are over the cations. The mean bond length averages each kind of bond's median. The formation energy is from the elements' crystals and molecules, whose runs had their own cutoff and k-meshes, with no correction. The electrons' responses are plain r²SCAN's. The spectrum is of independent electrons on a finer mesh, with the empty bands raised by HSE06's shift. Tauc's line is fitted where α is 30,000 to 200,000 per cm, and no gap is given where it ends well below the cells' lowest transitions. The index is at 633 nm, from ε∞ in a finite field, with that spectrum's dispersion.", "check_against_measurements": {"summary": "Against measurements on dense films and bulk glasses of oxides and oxynitrides, this method's mean error, and its root-mean-square error in a change, were: density 1% low and 5% (45 cases); Young's modulus 18% low and 21% (29 cases); index 1% high and 3% (34 cases); dielectric constant κ 3% low and 37% (76 cases); Tauc gap 13% low and 23% (31 cases, and 1 with no value). Over amorphous materials of all sorts, they were 1% high and 2% for 50 bond lengths, and 1% high and 13% for 53 coordination numbers. No formation energy or thermal conductivity was compared.", "properties": {"density": {"bar": "met", "least_change_taken_as_resolved": "12%"}, "Young's modulus": {"bar": "missed, with an error in a change of 21% (23% among films), against a bar of 11% and 64% for predicting no change", "least_change_taken_as_resolved": "26%"}, "refractive index": {"bar": "missed, with an error in a change of 4.1% among films, against a bar of 3.5% and 19% for predicting no change", "least_change_taken_as_resolved": "7%"}, "dielectric constant κ": {"bar": "missed, with an error in a change of 37% (45% among films), against a bar of 15% and 90% for predicting no change", "least_change_taken_as_resolved": "57%"}, "Tauc gap": {"bar": "missed, with an error in a change of 23%, against a bar of 9% and 39% for predicting no change", "least_change_taken_as_resolved": "26%"}, "mean bond length": {"bar": "missed, with an error in a change of 2.7% among films, against a bar of 2% and 22% for predicting no change", "least_change_taken_as_resolved": "4%"}, "mean coordination number": {"bar": "missed, with an error in a change of 13% (15% among films), against a bar of 10% and 69% for predicting no change", "least_change_taken_as_resolved": "17%"}}}, "atoms_in_the_cell": {"Ca": 8, "O": 64, "Si": 28}, "density_g_per_cm3": 2.455, "youngs_modulus_gpa": 59.971, "mean_coordination": 4.333, "mean_bond_length_angstrom": 1.833, "formation_energy_ev_per_atom": -3.042, "bulk_modulus_gpa": 39.048, "shear_modulus_gpa": 24.104, "failures": [], "structure_from_the_learned_potential": {"cubic_cell_side_angstrom": 11.341, "positions_angstrom": {"Ca": [[4.173, 1.902, 8.498], [5.047, 8.892, 5.534], [7.23, 2.779, 3.258], [6.104, 7.286, 9.541], [6.223, 9.704, 1.486], [7.78, 0.763, 6.839], [1.088, 1.75, 7.017], [4.875, 4.229, 10.926]], "O": [[8.13, 1.508, 1.199], [0.493, 9.149, 7.148], [11.228, 2.883, 5.308], [10.231, 0.953, 6.635], [2.703, 9.619, 9.942], [7.245, 11.328, 8.847], [5.381, 8.479, 3.373], [8.106, 7.734, 8.958], [8.866, 6.137, 6.133], [9.486, 6.659, 11.009], [8.29, 5.021, 1.365], [10.85, 4.773, 0.892], [0.907, 9.613, 0.425], [3.58, 6.061, 6.702], [4.196, 8.337, 8.038], [2.425, 8.684, 5.35], [5.381, 3.782, 8.793], [3.75, 2.303, 10.655], [6.282, 6.025, 11.337], [4.373, 4.202, 5.053], [8.531, 1.91, 4.902], [0.83, 3.607, 2.856], [9.121, 4.214, 10.259], [5.94, 2.604, 6.603], [6.688, 5.186, 7.014], [1.809, 2.285, 8.981], [1.684, 0.599, 10.944], [7.395, 7.489, 2.134], [6.52, 0.078, 2.876], [9.401, 1.647, 10.24], [4.731, 10.912, 8.969], [10.647, 5.168, 4.326], [6.599, 6.955, 4.982], [2.801, 10.393, 7.361], [5.993, 10.898, 5.517], [0.816, 7.341, 3.436], [1.489, 3.164, 0.279], [10.32, 8.592, 1.75], [11.202, 9.649, 3.978], [4.041, 6.128, 9.411], [0.038, 6.793, 6.225], [3.351, 2.098, 6.356], [1.634, 11.246, 2.859], [5.882, 5.747, 2.617], [3.376, 10.501, 1.041], [7.945, 3.02, 8.191], [10.681, 7.288, 8.751], [4.071, 10.865, 3.71], [1.784, 4.593, 5.181], [10.022, 11.053, 0.749], [5.797, 2.741, 1.428], [7.5, 4.518, 4.508], [2.76, 8.804, 2.795], [6.988, 2.676, 10.53], [6.104, 9.304, 10.532], [1.815, 7.157, 8.19], [10.617, 2.183, 1.251], [5.189, 1.827, 4.308], [3.232, 6.518, 4.186], [6.086, 0.339, 11.28], [9.718, 7.556, 4.158], [1.287, 11.126, 5.476], [10.735, 0.868, 3.924], [9.946, 9.081, 10.47]], "Si": [[2.28, 7.796, 3.933], [6.991, 6.018, 1.401], [10.052, 1.662, 5.212], [0.473, 4.074, 4.365], [2.176, 10.454, 11.239], [9.569, 1.233, 0.487], [8.397, 2.857, 9.766], [0.514, 11.104, 4.008], [6.273, 7.167, 3.369], [4.613, 2.665, 5.574], [10.627, 9.579, 0.481], [6.198, 10.764, 9.874], [3.377, 6.779, 8.161], [7.418, 5.605, 5.606], [0.375, 7.573, 7.603], [3.233, 5.311, 5.303], [10.15, 6.403, 5.233], [2.997, 10.393, 2.621], [0.296, 3.426, 1.32], [5.541, 0.216, 4.105], [6.497, 3.73, 7.693], [9.444, 5.159, 0.196], [6.632, 1.776, 0.514], [9.45, 7.695, 9.736], [3.625, 9.78, 8.641], [10.818, 8.275, 3.238], [1.698, 9.802, 6.319], [2.17, 2.129, 10.543]]}}, "structure_relaxed_by_dft": {"cubic_cell_side_angstrom": 11.296, "positions_angstrom": {"Ca": [[4.173, 1.836, 8.446], [5.091, 8.805, 5.602], [7.195, 2.766, 3.258], [6.047, 7.219, 9.55], [6.318, 9.644, 1.529], [7.771, 0.693, 6.808], [1.093, 1.804, 6.956], [4.798, 4.172, 10.9]], "O": [[8.108, 1.571, 1.231], [0.555, 9.178, 7.112], [11.149, 2.903, 5.26], [10.215, 0.942, 6.591], [2.58, 9.59, 9.813], [7.205, 11.277, 8.829], [5.384, 8.442, 3.406], [8.004, 7.715, 8.844], [8.851, 6.099, 6.17], [9.37, 6.638, 10.916], [8.281, 4.966, 1.366], [10.845, 4.808, 0.841], [0.822, 9.542, 0.365], [3.572, 6.058, 6.673], [4.186, 8.277, 8.035], [2.447, 8.667, 5.288], [5.349, 3.726, 8.774], [3.752, 2.185, 10.613], [6.241, 5.932, 0.02], [4.374, 4.189, 5.031], [8.467, 1.863, 4.886], [0.864, 3.65, 2.829], [9.098, 4.169, 10.213], [5.917, 2.563, 6.576], [6.658, 5.137, 7.009], [1.83, 2.29, 8.92], [1.571, 0.604, 10.871], [7.377, 7.418, 2.139], [6.571, 0.079, 2.886], [9.369, 1.603, 10.225], [4.713, 10.831, 9.008], [10.617, 5.2, 4.306], [6.592, 6.906, 5.0], [2.895, 10.366, 7.263], [5.928, 10.841, 5.501], [0.809, 7.327, 3.416], [1.527, 3.182, 0.255], [10.224, 8.549, 1.768], [11.169, 9.634, 3.972], [3.99, 6.058, 9.403], [0.051, 6.811, 6.225], [3.331, 2.085, 6.315], [1.623, 11.207, 2.781], [5.861, 5.685, 2.65], [3.307, 10.45, 0.932], [7.924, 2.971, 8.154], [10.618, 7.41, 8.733], [4.08, 10.847, 3.579], [1.779, 4.577, 5.186], [9.96, 11.026, 0.842], [5.749, 2.747, 1.432], [7.528, 4.493, 4.505], [2.763, 8.766, 2.72], [6.955, 2.638, 10.489], [6.121, 9.229, 10.545], [1.797, 7.131, 8.189], [10.603, 2.222, 1.247], [5.176, 1.815, 4.271], [3.232, 6.484, 4.142], [6.103, 0.308, 11.29], [9.659, 7.571, 4.2], [1.334, 11.132, 5.405], [10.695, 0.896, 3.871], [9.714, 9.094, 10.482]], "Si": [[2.292, 7.774, 3.877], [6.964, 5.938, 1.421], [10.003, 1.658, 5.173], [0.473, 4.092, 4.339], [2.075, 10.405, 11.133], [9.543, 1.251, 0.532], [8.368, 2.81, 9.733], [0.526, 11.092, 3.953], [6.259, 7.115, 3.387], [4.599, 2.645, 5.538], [10.503, 9.542, 0.5], [6.187, 10.693, 9.883], [3.35, 6.734, 8.15], [7.414, 5.563, 5.62], [0.383, 7.614, 7.592], [3.23, 5.296, 5.278], [10.114, 6.405, 5.249], [2.989, 10.357, 2.524], [0.332, 3.463, 1.294], [5.529, 0.202, 4.07], [6.47, 3.676, 7.675], [9.41, 5.145, 0.174], [6.6, 1.771, 0.538], [9.326, 7.714, 9.673], [3.608, 9.733, 8.596], [10.759, 8.258, 3.249], [1.749, 9.808, 6.246], [2.162, 2.099, 10.486]]}}, "run_times": ["melt and quench on the learned potential PET-MAD-S 1.6 (with VASP's single points, to correct its pressure), 6 runs (98 to 100 atoms): 5,579 to 7,025 s each on 4 vCPUs (AMD EPYC).", "r²SCAN+rVV10 relaxation in VASP, 6 runs (98 to 100 atoms): 302 to 775 s each on 16 vCPUs (AMD EPYC, Intel Xeon).", "r²SCAN response to a field in VASP, 4 runs (98 to 100 atoms): 1,604 to 2,523 s each on 16 vCPUs (AMD EPYC, Intel Xeon).", "r²SCAN+rVV10 force constants in VASP, 4 runs (98 to 100 atoms): 427 to 807 s each on 16 vCPUs (AMD EPYC, Intel Xeon).", "r²SCAN+rVV10 elastic constants in VASP, with no result: 1,129 s on 16 vCPUs (AMD EPYC).", "HSE06 levels in VASP, 4 runs (98 to 100 atoms): 135 to 152 s each on 16 vCPUs (AMD EPYC, Intel Xeon).", "r²SCAN optical spectrum in VASP, 4 runs (98 to 100 atoms): 408 to 757 s each on 16 vCPUs (AMD EPYC).", "r²SCAN response to a field in VASP (again, by damped steps, as the Born charges had missed their sum rule) (100 atoms): 3,127 s on 16 vCPUs (AMD EPYC).", "r²SCAN+rVV10 elastic constants in VASP, 5 runs (98 to 100 atoms): 879 to 1,161 s each on 16 vCPUs (AMD EPYC, Intel Xeon)."]}